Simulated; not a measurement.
{"step": "OH* → H* + O*", "face": "Ir(111)", "about": "Part of a network of reactions for the thermal atomic layer deposition of Ir on itself. The slab was cut from the crystal at rev-vdW-DF2's lattice (a = 3.859 Å), and is 11.1 Å thick, with its lowest 67% of atoms held. In rev-vdW-DF2's tests of this slab with Cl, CO and an adatom, a finer k-mesh than the energies' moved an energy of adsorption by up to 0.02 eV (1.0%), a wider cell (where the site was the same) by 0.05 eV (2.3%), and more held layers by 0.06 eV (2.9%), where the percentages are of those energies' mean size.", "method": "Plane-wave PAW DFT in our DFT code. rev-vdW-DF2 made the structures and vibrations, from starts that learned potentials proposed, and r²SCAN+rVV10, optB88-vdW and RPBE are single points on those structures. optB88-vdW is close kin to rev-vdW-DF2, so their agreement shows little, and RPBE has no dispersion, so it binds large fragments too weakly. A star marks what is adsorbed. Each fragment is alone in its cell on a clean face, where a film that grows is crowded and rough. Energies are electronic, with no zero-point energy unless they say so. The slab is Ir96, with its lowest 64 atoms held, in a cell of 1.03 nm² by 27.5 Å, with a dipole correction. Its k-mesh is 2×2 shifted for structures and 3×3 shifted for energies, which are extrapolated from a Gaussian smearing of 0.2 eV. Each energy had a search for lower electronic states. rev-vdW-DF2's also tested for a magnet, and the other methods have spin only where it found one. Wavenumbers are with the slab held still, so by the reduced mass the stretch of a bond to one of its atoms is too low, by up to about half where that atom is much the lighter. Reactants and products are each at their lowest found, and apart, from runs that aren't among those timed here. Atoms count as bonded within 1.22 times the sum of their covalent radii plus 0.1 Å, and hollows of different stacking aren't told apart.", "search": "The learned potential PET-MAD began 18 scans and 40 guesses with the bonds half made, and refined the lowest, which it also tried at 24 other places. Another learned potential climbed from 32 copies of the lowest tops. DFT tried 2 of the lowest paths, and a lower one may exist. Moves between sites and conformers are taken to be faster than the step. One calculator jumped between all these structures, which is the likely cause of any warning on its trajectory's energy.", "known_errors": ["Against 15 barriers of small molecules on Ru, Rh, Ir and NiAl, derived from measurements (three are those of functionals that match molecular beams, one of them RPBE), the mean absolute error was 0.41 eV (46% of the mean size) in rev-vdW-DF2, 0.50 (55%) in r²SCAN+rVV10, 0.35 (39%) in optB88-vdW and 0.16 (18%) in RPBE. On average rev-vdW-DF2 put the 7 from the gas 0.56 eV (77%) too low, the 5 splittings on the surface 0.29 eV (31%) too low and the 3 recombinations 0.28 eV (22%) too high. In rev-vdW-DF2, 29 differences between them of over 0.2 eV (0.87 on average) were 58% off, and 86% had the right sign. So rev-vdW-DF2 missed our pass mark (0.2 eV and 25%, with differences under 50% off and 85% right in sign). RPBE met it. Trends between faces are barely tested. No measured case had a halogen, a precursor or a large ligand, or was on Mo or a silicide.", "A random 162 steps were searched again on PET-MAD alone, about three times as hard and from another seed. In rev-vdW-DF2 its top was over 0.1 eV lower (about 14% of a typical barrier) in 24, and that much higher in 11. Only 10 of the lower ones were converged saddles that lead to the products, and those were at most 0.5 eV lower.", "As a test of the program alone, VASP made r²SCAN+rVV10 single points on the same structures for 1099 steps of smaller fragments without spin. Its barriers differed from our DFT code's by a mean 0.004 eV (0.6% of their mean size), and by at most 0.03."], "outcome": "The top is a saddle that was converged on DFT's forces, with a negative curvature along its mode. DFT relaxations from its two sides gave the structures before and after it. Those could stop at 0.05 eV/Å, so either may be a shelf and no true minimum.", "top_above_the_reactants_eV": {"rev-vdW-DF2": 0.92, "r²SCAN+rVV10": 1.03, "optB88-vdW": 0.96, "RPBE": 0.97, "range": "0.11 eV, 11% of their mean size (0.11 eV without RPBE)"}, "reaction_energy_eV": {"rev-vdW-DF2": -0.26, "r²SCAN+rVV10": -0.29, "optB88-vdW": -0.25, "RPBE": -0.2, "range": "0.09 eV, 36% of their mean size (0.04 eV without RPBE)", "signs": "agree"}, "rates": {"about": "By transition-state theory, at kT/h over the highest in free energy of the top and the two sides, with no tunnelling, diffusion or count of equivalent paths. Where two fragments meet, a constant is per site, and is to be multiplied by both coverages. The adsorbate's atoms vibrate harmonically on a rigid slab, with imaginary modes and those under 50 cm⁻¹ raised to that, which understates the entropy of what is loosely bound.", "°C": [200, 300, 400], "forward": {"rev-vdW-DF2_zero_point_change_to_the_top_eV": -0.17, "rev-vdW-DF2_prefactor_over_the_top_at_300_°C_per_s": "6.0e+12", "log10_rate_constant_per_s": {"rev-vdW-DF2": [4.7, 6.2, 7.2], "r²SCAN+rVV10": [3.6, 5.2, 6.4], "optB88-vdW": [4.4, 5.9, 7.0], "RPBE": [4.2, 5.8, 6.8], "range": [1.1, 1.0, 0.8], "range_without_RPBE": [1.1, 1.0, 0.8]}}, "backward": {"rev-vdW-DF2_zero_point_change_to_the_top_eV": -0.07, "rev-vdW-DF2_prefactor_over_the_top_at_300_°C_per_s": "7.9e+12", "log10_rate_constant_per_s": {"rev-vdW-DF2": [1.0, 3.1, 4.6], "r²SCAN+rVV10": [-0.6, 1.8, 3.5], "optB88-vdW": [0.7, 2.9, 4.4], "RPBE": [1.1, 3.2, 4.7], "range": [1.7, 1.4, 1.2], "range_without_RPBE": [1.6, 1.3, 1.1]}}}, "in_rev-vdW-DF2": {"apart": {"OH*": "O to 2 Ir", "H*": "H to 1 Ir", "O*": "O to 3 Ir"}, "along_the_path": {"before": {"eV_against_the_top_on_the_structures_mesh": -0.88, "parting_O1–H2_Å": 0.98, "bonded": "O to 2 Ir"}, "top": {"eV_against_the_top_on_the_structures_mesh": 0.0, "parting_O1–H2_Å": 1.43, "bonded": "O to 2 Ir; H to 1 Ir"}, "after": {"eV_against_the_top_on_the_structures_mesh": -1.16, "parting_O1–H2_Å": 3.25, "bonded": "O to 3 Ir; H to 1 Ir"}}, "at_the_top": {"bonds_to_the_slab_Å": {"O1–Ir(s)": [2.04, 2.04], "H2–Ir(s)": [1.74]}, "bader_charge_e": -0.54, "bader_charges_e": {"O1": -0.75, "H2": 0.2}, "work_function_eV": {"clean": 5.75, "with_it": 5.84}, "d_band_centre_of_the_bonded_atoms_when_clean_eV": -2.13, "largest_move_of_a_slab_atom_Å": 0.08, "wavenumbers_cm-1": "1202i 249 295 515 684 1236", "structure_Å": "O1 0.00 0.00 1.58; H2 -1.23 -0.72 1.46; Ir(s) 0.72 -1.18 0.07; Ir(s) -0.67 1.21 0.07; Ir(s) -2.11 -1.20 0.04"}}, "run_times": ["a search for a fragment's poses with the learned potential PET-MAD (98 atoms): 75 s on 16 vCPUs (AMD EPYC).", "a search for a step's saddles with the learned potential PET-MAD (98 atoms): 627 s on 16 vCPUs (AMD EPYC).", "rev-vdW-DF2 search for a saddle and its ends in our DFT code, with the learned potential PET-MAD choosing the steps, 2 runs (98 atoms): 467 to 682 s each on 16 vCPUs (AMD EPYC).", "rev-vdW-DF2 relaxation of a slab in our DFT code (96 atoms): 58 s on 16 vCPUs (AMD EPYC).", "rev-vdW-DF2 single point on a slab in our DFT code, with a search for lower electronic states, 3 runs (96 to 98 atoms): 30 to 507 s each on 16 vCPUs (AMD EPYC).", "r²SCAN+rVV10 single point on a slab in our DFT code, with a search for lower electronic states, 2 runs (96 to 98 atoms): 206 to 295 s each on 16 vCPUs (AMD EPYC).", "optB88-vdW single point on a slab in our DFT code, with a search for lower electronic states, 2 runs (96 to 98 atoms): 52 to 62 s each on 16 vCPUs (AMD EPYC).", "RPBE single point on a slab in our DFT code, with a search for lower electronic states, 2 runs (96 to 98 atoms): 39 to 47 s each on 16 vCPUs (AMD EPYC).", "searches for saddles and their ends with a learned potential, and not DFT (98 atoms): 11 s on one shared H100.", "rev-vdW-DF2 force constants of an adsorbate by finite differences in our DFT code (98 atoms): 252 s on 16 vCPUs (AMD EPYC)."]}